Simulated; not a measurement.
{"formula": "CuMn2Ti3(PO4)6", "space_group": "P1", "property": "band gap", "method": {"name": "HSE06, without phonons or spin–orbit coupling", "program": "dft", "known_error": "In our tests on 44 magnetic insulators of 3d metals, HSE06 missed the measured gap, mostly an edge of absorption, by 0.7 eV on average, and was usually too wide."}, "notes": ["The least direct gap is taken within one spin.", "HSE06's band edges were sought on its k-mesh, at points where the ground state's bands lie at or near their edges, and where its own levels pointed to a narrower gap. So a place that symmetry doesn't fix is usually taken from those bands, and is only rough.", "Excitations within a partly filled d shell can absorb light far below this gap.", "Coordinates of k are in the reciprocal axes of the conventional cell.", "The remaining notes are on the crystal's structure and ground state.", "r²SCAN binds monovalent Cu in oxides too weakly against divalent Cu and the metal, by about 0.1 eV for each Cu atom in our test against measurement. So it makes Cu₂O unstable against CuO and Cu, though the real one is stable.", "r²SCAN+U can choose the wrong magnetic order, or give one to a crystal that really has none."], "caution": "The crystal's structure or ground state is in some doubt; see the notes after the results.", "structure": {"cell": {"a": 8.507, "b": 8.524, "c": 8.535, "alpha": 90.73, "beta": 119.28, "gamma": 119.36}, "sites": [["Cu", "1a", 0, 0, 0], ["Mn", "1a", 0.2892, 0.8671, 0.1492], ["Mn", "1a", 0.2957, 0.3633, 0.6538], ["Ti", "1a", 0.003, 0.5063, 0.5082], ["Ti", "1a", 0.5832, 0.7177, 0.2967], ["Ti", "1a", 0.5917, 0.2149, 0.8017], ["P", "1a", 0.087, 0.9079, 0.6942], ["P", "1a", 0.0984, 0.4041, 0.9086], ["P", "1a", 0.5023, 0.8104, 0.6088], ["P", "1a", 0.5083, 0.3204, 0.4087], ["P", "1a", 0.7939, 0.6072, 0.11], ["P", "1a", 0.7998, 0.1077, 0.1955], ["O", "1a", 0.1067, 0.9102, 0.8817], ["O", "1a", 0.1097, 0.7505, 0.6425], ["O", "1a", 0.1289, 0.4382, 0.7436], ["O", "1a", 0.1307, 0.2519, 0.9613], ["O", "1a", 0.2675, 0.5994, 0.0722], ["O", "1a", 0.2699, 0.1013, 0.7144], ["O", "1a", 0.3004, 0.6166, 0.5671], ["O", "1a", 0.3535, 0.1336, 0.2492], ["O", "1a", 0.4716, 0.303, 0.57], ["O", "1a", 0.4788, 0.8101, 0.4164], ["O", "1a", 0.4923, 0.979, 0.6608], ["O", "1a", 0.4933, 0.4856, 0.3492], ["O", "1a", 0.6149, 0.9429, 0.2045], ["O", "1a", 0.6178, 0.445, 0.9156], ["O", "1a", 0.6708, 0.6705, 0.1476], ["O", "1a", 0.6796, 0.1706, 0.0342], ["O", "1a", 0.7, 0.8234, 0.7606], ["O", "1a", 0.7437, 0.3808, 0.4934], ["O", "1a", 0.8676, 0.8666, 0.5285], ["O", "1a", 0.87, 0.3545, 0.8478], ["O", "1a", 0.8817, 0.5271, 0.2668], ["O", "1a", 0.9288, 0.0567, 0.1628], ["O", "1a", 0.9607, 0.2686, 0.3912], ["O", "1a", 0.9847, 0.765, 0.1124]], "relaxed_in": "r²SCAN+U (U = 1.7 eV on Mn and 1.4 eV on Ti)", "starting_structure": "a calculated one from the Materials Project"}, "values": {"band_gap_eV": 3.39, "gap_type": "between opposite spins", "valence_top_at": "zone-boundary point k = (0.5, −0.5, 0)", "conduction_bottom_at": "Γ", "least_direct_gap_eV": 3.46, "least_direct_gap_at": "near k = (0, 0.33, −0.33)", "sizes_of_the_largest_moments_within_atomic_spheres_μB": {"Mn": 4.33, "Cu": 0.82}}, "ground_state": {"method": "r²SCAN+U", "program": "dft", "energy_above_hull_meV_per_atom": 28, "band_gap_eV": 1.0, "magnetic_order": "ferrimagnetic", "kind_of_order_is_decided_in_this_method": false}, "notes_on_the_results": {"notes": ["The valence top is in the majority spin, and the conduction bottom in the other.", "The remaining notes are on the crystal's structure and ground state.", "The crystal's relaxation began in space group R3 with 36 atoms in the primitive cell, and didn't keep that symmetry.", "The magnetic order is undecided, since the lowest states are too close to rank with confidence."]}, "run_times": {"this_property": ["HSE06 single point with band energies (36 atoms, 3×3×3 k-mesh, bands at 7 k-points, spin-polarised): 93 s on 32 vCPUs (AMD EPYC)."]}}